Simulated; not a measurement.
{"formula": "Rb2Li2SiO4", "space_group": "P-1", "property": "refractive index and optical absorption", "method": {"name": "r²SCAN by independent particles, moved to HSE06's gap, without excitons, local fields, phonons or spin–orbit coupling", "program": "dft", "known_error": "In our tests on 54 crystals with direct gaps over 1.2 eV, it missed the refractive index measured below the gap by 3% on average, while Abbe numbers were about a quarter too high, and absorption near the edge was often only half the measured."}, "notes": ["The remaining notes are on the crystal's structure and ground state.", "The gap in r²SCAN is typically 20 to 30% too narrow, by our tests."], "values": {"refractive_index_at_long_wavelengths": 1.61, "electronic_permittivity": 2.59, "refractive_index_at_589_nm": 1.62, "refractive_index_at_589_nm_by_polarisation": {"at 38° from b": 1.61, "at 19° from a": 1.63, "at 27° from c": 1.63}, "birefringence_at_long_wavelengths": 0.018, "birefringence_at_589_nm": 0.019, "abbe_number": 62, "onset_of_direct_absorption_at_1_per_μm_eV": 6.69, "onset_above_band_gap_eV": 0.95, "onset_of_direct_absorption_at_10_per_μm_eV": 7.31, "direct_absorption_at_589_nm_per_μm": 0, "efficiency_of_an_ideal_solar_cell_0.5_μm_thick_by_direct_absorption_percent": 0.0}, "structure": {"cell": {"a": 5.458, "b": 5.634, "c": 8.672, "alpha": 83.65, "beta": 74.92, "gamma": 85.94}, "sites": [["Rb", "2i", 0.025, 0.1521, 0.2651], ["Rb", "2i", 0.2911, 0.7256, 0.0205], ["Li", "2i", 0.1971, 0.593, 0.4197], ["Li", "2i", 0.4287, 0.1857, 0.4387], ["Si", "2i", 0.3535, 0.3137, 0.72], ["O", "2i", 0.1398, 0.3581, 0.6128], ["O", "2i", 0.2298, 0.2057, 0.9023], ["O", "2i", 0.4196, 0.8663, 0.3807], ["O", "2i", 0.4994, 0.5598, 0.7191]], "relaxed_in": "r²SCAN", "starting_structure": "a calculated one from the Materials Project"}, "ground_state": {"method": "r²SCAN", "program": "dft", "energy_above_hull_meV_per_atom": 0, "magnetic_order": "none"}, "notes_on_the_results": {"notes": ["Every transition is moved up by 0.95 eV, which makes the least direct gap 5.83 eV, as in HSE06. The band gap in HSE06 is 5.73 eV, and without phonons nothing is absorbed between the two.", "The transition across r²SCAN's least direct gap, at Γ, is weak: its Kane energy 2|p|²/m is 0.07 eV, as a mean over polarisations. The first transition at that point whose mean Kane energy is 1 eV or more lies 0.95 eV higher.", "Direct absorption that is under 1 per μm, but can still matter in a thick piece, begins at the least direct gap of 5.83 eV.", "Some polarisation reaches 1 per μm at 6.53 eV, and at 6.84 eV all of them do, a spread of 0.31 eV. The first polarisation lies at 44° from a and the last at 33° from a, 70° apart.", "Up to 13 eV, the mean ε₂, smoothed, has a peak of 2.7 at 9.5 eV.", "The onsets share the error of HSE06's gap. In our tests on crystals other than halides to which it gave 4 to 6 eV, HSE06 missed 14 measured band gaps by 0.4 eV on average, nearly always too narrow, and 28 edges of absorption by as much, either way."]}, "run_times": {"this_property": ["HSE06 single point with band energies (18 atoms, 24 k-points, bands at 5 k-points): 26 s on 16 vCPUs (AMD EPYC).", "r²SCAN single point with independent-particle optics, 2 runs (18 atoms, 75 k-points): 10 s (1 k-point for the optics, 35 empty bands) and 1.8 min (55 empty bands) on 16 vCPUs (AMD EPYC).", "Together these used 38 vCPU-minutes."]}}